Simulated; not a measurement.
{"formula": "Ni2PtAu", "space_group": "P4/mmm", "property": "relaxed structure and formation energy", "method": {"name": "r²SCAN", "program": "dft", "known_error": "On magnetic metals in our tests, it missed measured formation enthalpies by 0.08 eV per atom and volumes by 2% on average. Its competing phases and elements may have used any of our builds. Put on one zero, their energies agreed within 0.13 meV per atom in nine of ten, but about one magnetic run in fifty ended in another state."}, "notes": ["A learned potential took the relaxation's first steps, and DFT finished it. No distortion of lower symmetry was looked for, except any that an order of spins or orbitals brings, so the crystal may be unstable against one.", "The values with spin–orbit coupling rest on a further run, with no atom moved and the spins started along c. All the others leave it out.", "The hull is built from a list of measured and predicted phases of these elements, in the same method. Most of those were relaxed by a learned potential and then loosely by DFT, which in a few left the potential's cell as it was.", "In our tests the cohesive energies of 22 transition metals missed by 0.4 eV per atom on average, and a compound carries its elements' errors in proportion.", "The states at the Fermi level are averaged over about 0.1 eV.", "The formation energy is relative to ferromagnetic fcc Ni, fcc Pt and fcc Au.", "Our list of phases has no other structure of this formula, so none was compared.", "r²SCAN can give a metal moments that are too large, or that the real one lacks, and can choose the wrong order."], "caution": "Some of these results are doubtful; see the notes after them.", "values": {"formation_energy_eV_per_atom": -0.004, "energy_above_hull_meV_per_atom": 74, "cohesive_energy_eV_per_atom": 4.61, "band_gap_eV": 0.0, "states_at_fermi_level_per_eV_per_atom": 0.96, "unenhanced_sommerfeld_coefficient_mJ_per_K2_per_mol_of_atoms": 2.27, "density_g_per_cm3": 15.58, "volume_Å3_per_atom": 13.57, "magnetic_order": "ferromagnetic", "kind_of_order_is_decided_in_this_method": false, "net_moment_μB_per_formula_unit": 1.96, "formation_energy_with_spin_orbit_eV_per_atom": -0.013, "band_gap_with_spin_orbit_eV": 0.0, "states_at_fermi_level_with_spin_orbit_per_eV_per_atom": 0.97, "dimensions_of_bonding": 3, "is_polar": false, "nearest_neighbours_Å": {"Ni–Pt": 2.6, "Ni–Au": 2.7}, "neighbours": {"Ni": "4 Pt at 2.60 Å, 4 Au at 2.70 Å and 4 Ni at 2.75 Å [cuboctahedron]", "Pt": "8 Ni at 2.60 Å and 4 Pt at 2.75 Å [cuboctahedron]", "Au": "8 Ni at 2.70 Å and 4 Au at 2.75 Å [cuboctahedron]"}, "shortest_distances_of_other_pairs_Å": {"Pt–Au": 3.58}, "lowest_mixture_of_other_formulas": [{"formula": "Ni3Pt", "space_group": "Pm-3m", "share_of_atoms": 0.5, "formation_energy_eV_per_atom": -0.09, "structure_is_from": "the Materials Project"}, {"formula": "NiPt", "space_group": "P4/mmm", "share_of_atoms": 0.25, "formation_energy_eV_per_atom": -0.132, "structure_is_from": "the Materials Project"}, {"formula": "Au", "share_of_atoms": 0.25}], "energy_above_that_mixture_meV_per_atom": 74}, "structure": {"cell": {"a": 2.753, "c": 7.161}, "sites": [["Ni", "2g", 0, 0, 0.2396], ["Pt", "1c", 0.5, 0.5, 0], ["Au", "1d", 0.5, 0.5, 0.5]], "relaxed_in": "r²SCAN", "before_relaxation": {"source": "a calculated one from the Alexandria database", "space_group": "P4/mmm", "cell": {"a": 2.758, "c": 7.345}, "sites": [["Ni", "2g", 0, 0, 0.2395], ["Pt", "1c", 0.5, 0.5, 0], ["Au", "1d", 0.5, 0.5, 0.5]]}}, "notes_on_the_results": {"notes": ["The magnetic order is undecided, since the lowest states are too close to rank with confidence."]}, "run_times": {"relaxation_and_ground_state": ["The learned potential PET-OMat, first guess at the structure, which DFT may not use (4 atoms): 12 s on 4 vCPUs (AMD EPYC).", "r²SCAN single point, 15 runs: from 9 s (4 atoms, 784 k-points, spin-polarised, light settings) to 91 s (8 atoms, 400 k-points, spin-polarised, light settings) on 4 vCPUs (Intel Xeon), summing to 6.2 min.", "r²SCAN single point, 5 runs (spin-polarised): from 9 s (8 atoms, 400 k-points, light settings) to 36 s (8 atoms, 1,944 k-points) on 16 vCPUs, summing to 84 s.", "r²SCAN relaxation (4 atoms, 726 k-points, spin-polarised, 4 steps): 17 s on 4 vCPUs (Intel Xeon).", "r²SCAN relaxation, 5 runs (spin-polarised, 5 steps): from 11 s (8 atoms, 392 k-points) to 67 s (8 atoms, 1,944 k-points) on 16 vCPUs, summing to 2.1 min.", "r²SCAN single point with band energies (4 atoms, 3,888 k-points, bands at 355 k-points, spin-polarised): 14 s on 16 vCPUs (AMD EPYC).", "r²SCAN single point with density of states (4 atoms, 3,200 k-points, spin-polarised): 10 s on 16 vCPUs (AMD EPYC).", "r²SCAN+SOC single point with density of states (4 atoms, 3,200 k-points): 29 s on 16 vCPUs (Intel Xeon).", "Together these used 97 vCPU-minutes."]}}